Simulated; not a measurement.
{"formula": "Gd3OsO7", "space_group": "Amm2", "property": "magnetic ground state among collinear orders", "method": {"name": "r²SCAN", "program": "dft", "known_error": "On compounds whose moments are Gd's in our tests, it told rightly whether a magnet has a net moment or is an antiferromagnet in 74 of 88, and gave a net moment to 14 of the 68 antiferromagnets. Its competing phases and elements may have used one too. Put on one zero, their energies agreed within 0.13 meV per atom in nine of ten, but about one magnetic run in fifty ended in another state."}, "notes": ["The moments are spins alone, and a site's is that within a sphere whose radius is about 0.4 of its atom's shortest bond. That holds only a third to three quarters of a 4d or 5d ion's spin.", "A label such as Gd1 counts that element's sites, in the structure's order.", "The values with spin–orbit coupling rest on a further run, with no atom moved and the spins started along c. All the others leave it out.", "With spin–orbit coupling a gap in r²SCAN is usually too narrow, so it needn't be nearer the real one than the gap without.", "The magnetic orders were compared without spin–orbit coupling, which is strong on Os, and can change which is lowest."], "caution": "Some of these results are doubtful; see the notes after them.", "values": {"magnetic_order": "ferrimagnetic", "kind_of_order_is_decided_in_this_method": false, "net_moment_μB_per_formula_unit": 7.0, "magnetisation_T": 0.56, "site_moments_μB": {"Gd1": [6.88, -6.88], "Gd2": [6.83, -6.83], "Gd3": 6.84, "Os": [1.29, -1.29], "O6": [0.13, -0.13], "O5": [0.09, -0.09]}, "with_spin_orbit": {"sizes_of_spin_moments_μB": {"Gd": 6.82, "Os": 1.25}, "net_spin_moment_μB_per_formula_unit": 6.97}, "without_it_on_the_same_k_points": {"sizes_of_spin_moments_μB": {"Gd": 6.85, "Os": 1.29}, "net_spin_moment_μB_per_formula_unit": 7.0}, "list_of_orders": [{"order": "spins opposed in all of the Os–Os pairs at 3.72 Å, none at 6.47 Å, all of the Gd–Gd pairs at 3.72 Å, half at 3.74 Å and all at 3.82 Å", "energy_meV_per_magnetic_atom": -17.9}, {"order": "spins opposed in all of the Os–Os pairs at 3.72 Å, all at 6.47 Å, 1/3 of the Gd–Gd pairs at 3.72 Å, half at 3.74 Å and all at 3.82 Å", "energy_meV_per_magnetic_atom": -17.9}, {"order": "spins opposed in all of the Os–Os pairs at 3.72 Å, all at 6.47 Å, all of the Gd–Gd pairs at 3.72 Å, half at 3.74 Å and none at 3.82 Å", "energy_meV_per_magnetic_atom": -17.8}, {"order": "the ground state's order (spins opposed in all of the Os–Os pairs at 3.72 Å, none at 6.47 Å, 2/3 of the Gd–Gd pairs at 3.72 Å, half at 3.74 Å and half at 3.82 Å)", "energy_meV_per_magnetic_atom": -17.6}, {"order": "Gd opposed to Os", "energy_meV_per_magnetic_atom": -1.2}, {"order": "parallel spins", "energy_meV_per_magnetic_atom": 0}]}, "structure": {"cell": {"a": 7.419, "b": 10.627, "c": 7.418}, "sites": [["Gd", "4c", 0.2484, 0, 0], ["Gd", "4d", 0, 0.2243, 0.3165], ["Gd", "4e", 0.5, 0.2307, 0.7282], ["Os", "4c", 0.251, 0, 0.525], ["O", "2a", 0, 0, 0.4508], ["O", "2b", 0.5, 0, 0.6043], ["O", "4d", 0, 0.1337, 0.0443], ["O", "4e", 0.5, 0.132, 0.9978], ["O", "8f", 0.2148, 0.126, 0.718], ["O", "8f", 0.2869, 0.1283, 0.3416]], "relaxed_in": "r²SCAN", "starting_structure": "a calculated one from the Materials Project"}, "ground_state": {"method": "r²SCAN", "program": "dft", "energy_above_hull_meV_per_atom": 0}, "notes_on_the_results": {"notes": ["By their coarse meshes of k-points, the list's energies can be several meV off.", "The crystal's relaxation began in space group Cmcm with 22 atoms in the primitive cell, and didn't keep that symmetry.", "The magnetic order is undecided, since the lowest states are too close to rank with confidence. One of them has a net moment of 14.0 μB per formula unit, and the values are for another. Os spins are opposed in all of the Os–Os pairs at 3.70 Å and in all at 3.72 Å. Gd spins are opposed in half of the Gd1–Gd3 pairs at 3.68 Å and in all of the Gd1–Gd1 pairs at 3.69 Å. The pairs of Os spins that O bridges at over 140° are Os–O–Os at 3.70 Å (145°) and 3.72 Å (147°), all opposed.", "This is the lowest state found from 48 collinear starts. The list's distances and energies, per Gd or Os atom, are from rougher runs with fewer k-points, on the structure relaxed from parallel spins. With the two compared states relaxed and with the full k-points, this state lies 23 meV per Gd or Os atom below parallel spins. The order that is lowest in the list ends 0.4 meV per Gd or Os atom above this one. The list leaves out further states, from −17.7 up.", "Without a U, the gap in r²SCAN of a compound with moments on an open d shell can be several times too narrow."]}}